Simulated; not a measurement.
{"formula": "K6CoS4", "space_group": "P6_3mc", "property": "spontaneous polarisation and its reversal", "method": {"name": "r²SCAN+rVV10, by the Berry phase along a path from a relaxed non-polar structure, at 0 K", "program": "The DFT code, with our own scripts for that structure, the path, the branch and the barrier", "known_error": "In our tests on 22 ferroelectric phases, the polarisation at 0 K was typically 28% from the one measured at finite temperature and usually too high, by half or more in all five with barriers under 5 meV per atom. At worst it was 6.6 times the measured one in SrBi₂Ta₂O₉ and 3.5 times in Sn₂P₂S₆, or 1.9 and 2.3 times other published values, which we took up only after seeing those misses. No measurement tests the barrier or the field."}, "notes": ["The polarisation by this route is the change from the reference, a non-polar structure halfway to the reversed crystal, on the one branch that the Berry phase follows over 7 points of a path from there to the crystal, which are interpolated and not relaxed. It is the charge that this route carries, and one that moves other atoms, or turns whole molecules, can give another size or the opposite sign.", "The reference was relaxed with its symmetry held, and is given with its own axes, origin and order of sites.", "The shifts of the crystal's sites run from the reference to the crystal, and are measured from the mean of the S atoms.", "The reference is the top of the path. Another route could be easier.", "Of six far references that were found, DFT was given only the two that a learned potential, PET-OMat, chose after relaxing each itself. No value here is the potential's.", "References were sought only in the crystal's primitive cell. An antipolar order that needs a larger cell wasn't tried, and could lie far lower, even below the crystal.", "The remaining notes are on the crystal's structure and ground state.", "Without a U, the gap in r²SCAN+rVV10 of a compound with moments on an open d shell can be several times too narrow.", "r²SCAN+rVV10 can choose the wrong magnetic order, or give one to a crystal that really has none."], "caution": "Some of these results are doubtful; see the notes after them.", "values": {"spontaneous_polarisation_μC_per_cm2": null, "switching_barrier_upper_bound_meV_per_atom": 77.1, "polar_well_depth_upper_bound_meV_per_atom": 77.1, "ideal_switching_field_upper_bound_MV_per_cm": null, "polarisation_by_this_route_μC_per_cm2": 2.3, "its_components_along_the_axes_μC_per_cm2": {"c": -2.3}, "quanta_between_branches_μC_per_cm2": {"c": 19.6}, "shifts_along_the_polarisation_Å": {"K1": 0.64, "K2": 0.12, "Co": -0.9, "S1": 0.51, "S2": -0.17}, "reference_band_gap_eV": 1.41, "reference_energy_above_the_crystal_meV_per_atom": 77.1, "reference_structure": {"space_group": "P6_3/mmc", "cell": {"a": 9.88, "c": 7.3}, "sites": [["K", "6g", 0.5, 0, 0], ["K", "6h", 0.8464, 0.6928, 0.25], ["Co", "2c", "1/3", "2/3", 0.25], ["S", "2d", "1/3", "2/3", 0.75], ["S", "6h", 0.1994, 0.3988, 0.25]]}}, "structure": {"cell": {"a": 9.71, "c": 7.552}, "sites": [["K", "6c", 0.1467, 0.8533, 0], ["K", "6c", 0.472, 0.528, 0.3195], ["Co", "2b", "1/3", "2/3", 0.7046], ["S", "2b", "1/3", "2/3", 0.0177], ["S", "6c", 0.1992, 0.8008, 0.6071]], "relaxed_in": "r²SCAN+rVV10", "starting_structure": "a calculated one from the Materials Project"}, "ground_state": {"method": "r²SCAN+rVV10", "program": "dft", "energy_above_hull_meV_per_atom": 0, "magnetic_order": "antiferromagnetic"}, "notes_on_the_results": {"notes": ["Those differ slightly, which adds to the error of any difference between the runs, and can by itself fail a check.", "The polarisation is given as this route's and not as the crystal's, since the route carries so little charge for its barrier that a field is unlikely to drive it.", "No switching field is given, since the polarisation, as interpolated over 4 even steps, grows only slowly along part of the path, or falls there.", "The path has a gap at every point that was calculated.", "The search went on to far references, which take a large shear, or a shift of over 1.2 Å for some atom or 0.56 Å as a root mean square. Their paths' values are printed only for comparison, since a real crystal may well not switch by so long a route.", "A far one, in space group C2/c, lies 201 meV per atom above the crystal. Its unrelaxed path's barrier is 208 meV per atom, and it carries 27.1 μC/cm².", "A far one, in space group C2/c, lies 146 meV per atom above the crystal. It gives no polarisation, since the electrons' state and its Berry phase couldn't be followed smoothly to it."]}, "run_times": {"this_property": ["r²SCAN+rVV10 relaxation (22 atoms, 3×3×3 k-mesh, spin-polarised, 5 steps): 2.3 min on 16 vCPUs (AMD EPYC).", "r²SCAN+rVV10 single point, 3 runs (22 atoms, spin-polarised): from 23 s (80 k-points) to 81 s (64 k-points) on 16 vCPUs (AMD EPYC), summing to 2.3 min.", "r²SCAN+rVV10 single point with band energies, 6 runs (22 atoms, spin-polarised): from 33 s (80 k-points, bands at 21 k-points) to 2.7 min (64 k-points, bands at 124 k-points) on 16 vCPUs (AMD EPYC), summing to 7.5 min.", "r²SCAN+rVV10 single point with Berry-phase polarisation, 36 runs (22 atoms, 36 k-points, spin-polarised): 16 to 90 s each on 16 vCPUs (AMD EPYC), summing to 27 min.", "The learned potential PET-OMat, screening of polarisation-switching paths (22 atoms, 6 paths): 30 s on 4 vCPUs (AMD EPYC).", "r²SCAN+rVV10 relaxation, 4 runs (22 atoms, spin-polarised): from 29 s (30 k-points, 2 steps) to 62 s (16 k-points, 9 steps) on 16 vCPUs (AMD EPYC), summing to 3.1 min.", "Together these used 11 vCPU-hours."]}}